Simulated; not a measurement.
{"formula": "K4GeO3(NH2)2", "space_group": "P2_1/c", "property": "relaxed structure and formation energy", "method": {"name": "r²SCAN", "program": "dft", "known_error": "On compounds other than oxides and halides in our tests, it missed measured formation enthalpies by 0.06 eV per atom and volumes by 1.6% on average. Its competing phases and elements may have used any of our builds. Put on one zero, their energies agreed within 0.13 meV per atom in nine of ten, but about one magnetic run in fifty ended in another state."}, "notes": ["A learned potential took the relaxation's first steps, and DFT finished it. No distortion of lower symmetry was looked for, except any that an order of spins or orbitals brings, so the crystal may be unstable against one.", "The hull is built from a list of measured and predicted phases of these elements, in the same method. Most of those were relaxed by a learned potential and then loosely by DFT, which in a few left the potential's cell as it was.", "The formation energy leaves out zero-point energy, which matters with so much hydrogen, and in our tests those of compounds rich in N–H bonds lay 0.06 to 0.19 eV per atom below their measured enthalpies.", "A label such as K1 counts that element's sites, in the structure's order.", "Our list of phases has no other structure of this formula, so none was compared.", "The gap in r²SCAN is typically 20 to 30% too narrow, by our tests."], "values": {"formation_energy_eV_per_atom": -1.093, "energy_above_hull_meV_per_atom": 1, "cohesive_energy_eV_per_atom": 3.57, "band_gap_eV": 3.15, "gap_is_direct": false, "least_direct_gap_eV": 3.16, "density_g_per_cm3": 2.51, "volume_Å3_per_atom": 14.62, "magnetic_order": "none", "dimensions_of_bonding": 3, "is_polar": false, "nearest_neighbours_Å": {"N–H": 1.02, "Ge–O": 1.75, "K–O": 2.58}, "neighbours": {"K1": "6 O at 2.65 to 3.01 Å", "K2": "6 O (3 at 2.58 to 2.80 and 3 at 3.44 to 3.53 Å), 1 N at 2.87 Å and 1 Ge at 3.45 Å", "K3": "3 O (1 at 2.70, 1 at 2.74 and 1 at 3.05 Å) and 3 N (1 at 2.73, 1 at 2.84 and 1 at 3.37 Å) [1 more N at 3.75 Å]", "K4": "2 O at 2.66 and 2.67 Å (89° apart) and 5 N at 3.03 to 3.41 Å", "Ge": "3 O at 1.75 Å and 1 N at 1.93 Å [GeO₃N tetrahedron, angles 104 to 113°]", "O1 and O3": "1 Ge at 1.75 Å and 5 K at 2.58 to 3.01 Å", "O2": "1 Ge at 1.75 Å and 7 K (4 at 2.65 to 3.05 and 3 at 3.44 to 3.53 Å)", "N1": "2 H at 1.02 and 1.03 Å (105° apart), 1 Ge at 1.93 Å and 4 K at 2.84 to 3.41 Å", "N2": "2 H at 1.02 Å (102° apart) and 5 K at 2.73 to 3.37 Å", "H1": "1 N at 1.03 Å, facing 1 N at 2.34 Å (N–H···N 169°)", "H2": "1 N at 1.02 Å", "H3": "1 N at 1.02 Å, facing 1 N at 2.52 Å (N–H···N 166°)", "H4": "1 N at 1.02 Å, facing 1 N at 3.00 Å (N–H···N 113°, beyond van der Waals contact)"}, "shortest_distances_of_other_pairs_Å": {"K–Ge": 3.28, "K–K": 3.36}, "lowest_mixture_of_other_formulas": [{"formula": "K3GeO3(NH2)", "space_group": "P-1", "share_of_atoms": 0.714, "formation_energy_eV_per_atom": -1.363, "structure_is_from": "the Materials Project"}, {"formula": "KNH2", "space_group": "P2_1/m", "share_of_atoms": 0.286, "formation_energy_eV_per_atom": -0.421, "structure_is_from": "the Materials Project"}], "energy_above_that_mixture_meV_per_atom": 1}, "structure": {"cell": {"a": 10.868, "b": 6.426, "c": 12.182, "beta": 105.73}, "sites": [["K", "4e", 0.0136, 0.1211, 0.3527], ["K", "4e", 0.1353, 0.1053, 0.1134], ["K", "4e", 0.3031, 0.6154, 0.1753], ["K", "4e", 0.352, 0.1858, 0.3995], ["Ge", "4e", 0.1981, 0.6936, 0.3999], ["O", "4e", 0.1072, 0.7334, 0.9925], ["O", "4e", 0.1565, 0.0516, 0.838], ["O", "4e", 0.1977, 0.6196, 0.7955], ["N", "4e", 0.3726, 0.6888, 0.492], ["N", "4e", 0.3991, 0.2261, 0.1644], ["H", "4e", 0.388, 0.554, 0.5389], ["H", "4e", 0.435, 0.0831, 0.1937], ["H", "4e", 0.4309, 0.678, 0.4391], ["H", "4e", 0.4807, 0.1879, 0.6736]], "relaxed_in": "r²SCAN", "before_relaxation": {"source": "a calculated one from the Materials Project", "space_group": "P2_1/c", "cell": {"a": 11.113, "b": 6.536, "c": 12.443, "beta": 106.28}, "sites": [["K", "4e", 0.012, 0.1225, 0.3532], ["K", "4e", 0.1325, 0.1058, 0.1144], ["K", "4e", 0.306, 0.6208, 0.178], ["K", "4e", 0.3485, 0.1792, 0.4024], ["Ge", "4e", 0.1969, 0.6947, 0.401], ["O", "4e", 0.1092, 0.7319, 0.994], ["O", "4e", 0.1571, 0.0516, 0.8426], ["O", "4e", 0.1919, 0.6222, 0.7951], ["N", "4e", 0.3721, 0.7012, 0.4921], ["N", "4e", 0.3929, 0.2247, 0.1659], ["H", "4e", 0.388, 0.5725, 0.5423], ["H", "4e", 0.4267, 0.0811, 0.192], ["H", "4e", 0.4286, 0.6813, 0.44], ["H", "4e", 0.4742, 0.1942, 0.6709]]}}, "notes_on_the_results": {"notes": ["The formation energy is relative to bcc K, diamond Ge, O₂ molecules, N₂ molecules and H₂ molecules.", "The relaxed crystal is itself among the listed phases, one from the Materials Project, and the Materials Project or the COD lists a sample in its space group.", "No moments survive from a start with parallel spins.", "The band gap is indirect, from the zone-boundary point k = (0.5, 0.5, 0) to Γ. The least direct gap lies at Γ. Here k is in the reciprocal axes of the conventional cell."]}, "run_times": {"relaxation_and_ground_state": ["The learned potential PET-MAD, first guess at the structure, which DFT may not use (56 atoms): 31 s on 4 vCPUs (AMD EPYC).", "r²SCAN single point, 2 runs (56 atoms): 21 s (50 k-points) and 22 s (12 k-points, spin-polarised) on 16 vCPUs (AMD EPYC).", "r²SCAN relaxation (56 atoms, 12 k-points, 9 steps): 27 s on 16 vCPUs (AMD EPYC).", "r²SCAN single point with band energies, 2 runs (56 atoms, 12 k-points): 18 s (bands at 17 k-points) and 34 s (bands at 47 k-points) on 16 vCPUs (AMD EPYC).", "Together these used 35 vCPU-minutes."]}}